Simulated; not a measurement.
{"formula": "ZnSc2Se4", "space_group": "Fd-3m", "property": "surface energy and band edges", "of": {"face": "(1 1 0)", "termination": "half a plane of ScSe2, with ZnScSe2 at 1.94 Å beneath it as cut"}, "method": {"name": "r²SCAN on a slab, with HSE06 for the band edges that are marked so", "program": "dft", "known_error": "In our tests on ten faces, ionisation energies were on average 0.4 eV off in HSE06 and 0.8 in r²SCAN, and up to 1.1 and 1.7 too low (MgO), and seven faces' affinities 0.3 and 0.4 eV off on average, and up to 0.9 and 1.2; the surface energy is untested."}, "notes": ["The cut leaves half of one plane on each side, and a face that ends in a whole plane can have very different values.", "The cut breaks 9.4 Sc–Se (2.70 Å) and 2.3 Zn–Se (2.47 Å) bonds per nm², for the two new faces together.", "The slab is bare and stoichiometric. A learned potential (PET-OMat) chose its cut and starting positions, from which r²SCAN relaxed it, with its middle held. A reconstruction may have been missed."], "caution": "Some of these results are doubtful; see the notes after them.", "values": {"surface_energy_J_per_m2": 0.8, "ionisation_energy_eV": 5.94, "electron_affinity_eV": 5.42, "ionisation_energy_hse06_eV": 6.23, "electron_affinity_hse06_eV": 5.22, "gap_at_face_eV": 0.52, "tensile_surface_stress_averaged_over_directions_N_per_m": -0.1, "outer_atoms_move_out_from_slab_middle_A": {"Se": {"least": -0.01, "greatest": 0.16}, "Sc": -0.36}}, "structure": {"origin_choice": 2, "cell": {"a": 10.999}, "sites": [["Zn", "8a", 0.125, 0.125, 0.125], ["Sc", "16d", 0.5, 0.5, 0.5], ["Se", "32e", 0.2545, 0.2545, 0.2545]], "relaxed_in": "r²SCAN", "starting_structure": "a calculated one from the Materials Project", "slab": {"atoms": 70, "thickness_A": 19.4, "surface_cell": {"a": 7.78, "b": 11.0, "gamma": 90.0}}}, "ground_state": {"method": "r²SCAN", "program": "dft", "energy_above_hull_meV_per_atom": 14, "magnetic_order": "none"}, "notes_on_the_results": {"notes": ["Another cut of this face, which the learned potential puts about as low or lower, wasn't calculated to the end or failed a check.", "The remaining notes are on the crystal's structure and ground state.", "At its size, the gap in r²SCAN is typically 20 to 40% too narrow, by our tests, and can be under half the real one."]}, "run_times": {"this_property": ["The learned potential PET-OMat, first guess at the structure, which DFT may not use (14 atoms): 7 s on 4 vCPUs (Intel Xeon).", "The learned potential PET-OMat, screening and relaxations of candidate slabs, 3 runs (at most 128 atoms): from 63 s (1 face) to 5.8 min (8 faces) on 16 vCPUs, summing to 8.1 min.", "r²SCAN single point, 14 runs: from 22 s (56 atoms, 6 k-points, cell with vacuum) to 5.7 min (70 atoms, 35 k-points, cell with vacuum) on 16 vCPUs, summing to 26 min.", "r²SCAN single point, 8 runs: from 15 s (14 atoms, 112 k-points) to 2.1 min (14 atoms, 595 k-points) on 4 vCPUs (AMD EPYC), summing to 9.7 min.", "r²SCAN relaxation in a fixed cell (56 atoms, 6 k-points, cell with vacuum, 6 steps): 4.8 min on 4 vCPUs (Intel Xeon 6975P-C).", "r²SCAN relaxation in a fixed cell, 5 runs (cell with vacuum): from 39 s (42 atoms, 9 k-points, 5 steps) to 2.8 min (84 atoms, 6 k-points, 8 steps) on 16 vCPUs (AMD EPYC), summing to 7.0 min.", "r²SCAN single point with band energies, 3 runs (bands at 14 k-points, cell with vacuum): from 2.0 min (84 atoms, 12 k-points) to 4.3 min (84 atoms, 8 k-points) on 16 vCPUs (AMD EPYC), summing to 9.3 min.", "r²SCAN single point with band energies (14 atoms, 4×4×4 k-mesh, bands at 1 k-point): 11 s on 4 vCPUs (AMD EPYC).", "HSE06 single point (14 atoms, 4×4×4 k-mesh): 31 s on 16 vCPUs (AMD EPYC).", "HSE06 single point, 3 runs (6 k-points, cell with vacuum): from 3.0 min (42 atoms) to 7.4 min (56 atoms) on 16 vCPUs (AMD EPYC), summing to 16 min.", "Together these used 19 vCPU-hours.", "These runs were for 5 cuts of its faces together."]}}